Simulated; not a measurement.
{"formula": "SrPt3Ge", "space_group": "P4/nmm", "property": "electric field gradients and quadrupole couplings", "method": {"name": "r²SCAN", "program": "dft", "known_error": "These runs use's own PAW data, which differ from the ground state's."}, "notes": ["The gradients are for atoms at rest. Vzz is the tensor's principal value of largest size. A coupling is the size of eQVzz/h, for the isotope's tabulated quadrupole moment Q (Stone, IAEA, INDC(NDS)-0833, 2021). A site's number counts its element's sites in the structure's order.", "Spin–orbit coupling is left out, which can move the gradients at and beside Pt. In our tests it moved some heavy elements' by next to nothing, and Bi's in Bi₂Se₃ by over half."], "caution": "Some of these results are doubtful; see the notes after them.", "structure": {"origin_choice": 2, "cell": {"a": 5.889, "c": 5.569}, "sites": [["Sr", "2a", 0.75, 0.25, 0], ["Pt", "2c", 0.25, 0.25, 0.1668], ["Pt", "4e", 0, 0, 0.5], ["Ge", "2c", 0.25, 0.25, 0.7452]], "relaxed_in": "r²SCAN", "starting_structure": "a calculated one, made by putting other elements into a structure from the Materials Project or the Crystallography Open Database and relaxing it with the learned potential PET-OMat"}, "values": {"sites": {"Sr": {"Vzz_1e21_V_per_m2": 2.4, "asymmetry": 0.0, "isotope": "87Sr", "quadrupole_coupling_size_MHz": 17.7, "highest_NQR_line_MHz": 2.94}, "Pt1": {"Vzz_1e21_V_per_m2": -16.4, "asymmetry": 0.0, "Vzz_axis": "along c (towards a neighbouring Ge)"}, "Pt2": {"Vzz_1e21_V_per_m2": -7.98, "asymmetry": 0.83, "Vzz_axis": "at 40° to its shortest bond (to Ge)"}, "Ge": {"Vzz_1e21_V_per_m2": -7.79, "asymmetry": 0.0, "isotope": "73Ge", "quadrupole_coupling_size_MHz": 36.9, "highest_NQR_line_MHz": 6.15}}}, "ground_state": {"method": "r²SCAN", "program": "dft", "energy_above_hull_meV_per_atom": 42, "magnetic_order": "none"}, "notes_on_the_results": {"notes": ["By Löwdin's projections in the DFT code, Pt1's d orbitals hold 9.07 electrons, and dxy + dx²−y² − (dxz + dyz)/2 − dz² is +0.20, with z along the axis of Vzz; Pt2's d orbitals hold 9.04 electrons, and dxy + dx²−y² − (dxz + dyz)/2 − dz² is +0.15, with z along the axis of Vzz. These counts move charge from anions to cations, so they compare only between sites with like neighbours, and to about 0.03 electron. A positive imbalance makes Vzz more positive, but uneven p orbitals, which aren't counted, often outweigh it.", "The gradient at Pt1 and Pt2 is what is left of large parts that cancel.", "At Sr and Ge, a coarser mesh of k-points may change the gradient by up to a quarter, or by 0.04 × 10²¹ V/m² where it is small.", "We haven't compared a gradient at Pt1 and Pt2 with measurement, so the known error doesn't cover it.", "Where the asymmetry is near 1, Vzz's sign and axis say little.", "The remaining notes are on the crystal's structure and ground state.", "The crystal lies 42 meV per atom above another structure of this formula, one built by analogy with a form of SrPt₃P, in space group Cmcm."]}, "run_times": {"this_property": ["r²SCAN single point with electric field gradients (10 atoms, 1,960 k-points): 90 s on 4 vCPUs (Intel Xeon).", "r²SCAN single point with electric field gradients on a coarser k-mesh as a check (10 atoms, 972 k-points): 47 s on 4 vCPUs (Intel Xeon).", "r²SCAN single point (10 atoms, 432 k-points): 35 s on 4 vCPUs (Intel Xeon).", "Together these used 11 vCPU-minutes."]}}